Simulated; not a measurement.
{"step": "CH3CH2CH2N(CH3)CH3* → CH3CHCH2N(CH3)CH3* + H*", "face": "Ni₂Al₃(10-11)", "about": "Part of a network of reactions for the thermal atomic layer deposition of Ni2Al3 on itself. The slab was cut from the crystal at rev-vdW-DF2's lattice (a = 4.023, c = 4.895 Å), and is 8.5 Å thick, with its lowest 56% of atoms held and Al outermost. In rev-vdW-DF2 it had the lowest surface energy of 27 endings of 9 low-index faces that aren't polar, each in its smallest cell, at chemical potentials midway between those of the film's equilibria with its two neighbouring solids. In rev-vdW-DF2's tests of this slab with Cl, CO and an adatom, a finer k-mesh than the energies' moved an energy of adsorption by up to 0.01 eV (0.9%), a wider cell (where the site was the same) by 0.01 eV (0.9%), and more held layers by 0.04 eV (2.9%), where the percentages are of those energies' mean size.", "method": "Plane-wave PAW DFT in our DFT code. rev-vdW-DF2 made the structures and vibrations, from starts that learned potentials proposed, and r²SCAN+rVV10, optB88-vdW and RPBE are single points on those structures. optB88-vdW is close kin to rev-vdW-DF2, so their agreement shows little, and RPBE has no dispersion, so it binds large fragments too weakly. A star marks what is adsorbed. Each fragment is alone in its cell on a clean face, where a film that grows is crowded and rough. Energies are electronic, with no zero-point energy unless they say so. The slab is Al60Ni30, with its lowest 50 atoms held, in a cell of 1.21 nm² by 27.5 Å, with a dipole correction. Its k-mesh is 2×2 shifted for structures and 3×3 for energies, which are extrapolated from a Gaussian smearing of 0.2 eV. Each energy had a search for lower electronic states. rev-vdW-DF2's also tested for a magnet, and the other methods have spin only where it found one. Wavenumbers are with the slab held still, so by the reduced mass the stretch of a bond to one of its atoms is too low, by up to about half where that atom is much the lighter. Reactants and products are each at their lowest found, and apart, from runs that aren't among those timed here. Free molecules and solids were relaxed in rev-vdW-DF2 too, in cells and meshes of their own, and each method has one cutoff for them and the slab. Atoms count as bonded within 1.22 times the sum of their covalent radii plus 0.1 Å, and hollows of different stacking aren't told apart.", "search": "The learned potential PET-MAD began 18 scans and 40 guesses with the bonds half made, and refined the lowest, which it also tried at 24 other places. Another learned potential climbed from 32 copies of the lowest tops. DFT tried 3 of the lowest paths, and a lower one may exist. Moves between sites and conformers are taken to be faster than the step. One calculator jumped between all these structures, which is the likely cause of any warning on its trajectory's energy.", "known_errors": ["Against 15 barriers of small molecules on Ru, Rh, Ir and NiAl, derived from measurements (three are those of functionals that match molecular beams, one of them RPBE), the mean absolute error was 0.41 eV (46% of the mean size) in rev-vdW-DF2, 0.50 (55%) in r²SCAN+rVV10, 0.35 (39%) in optB88-vdW and 0.16 (18%) in RPBE. On average rev-vdW-DF2 put the 7 from the gas 0.56 eV (77%) too low, the 5 splittings on the surface 0.29 eV (31%) too low and the 3 recombinations 0.28 eV (22%) too high. In rev-vdW-DF2, 29 differences between them of over 0.2 eV (0.87 on average) were 58% off, and 86% had the right sign. So rev-vdW-DF2 missed our pass mark (0.2 eV and 25%, with differences under 50% off and 85% right in sign). RPBE met it. Trends between faces are barely tested. No measured case had a halogen, a precursor or a large ligand, or was on Mo or a silicide.", "A random 162 steps were searched again on PET-MAD alone, about three times as hard and from another seed. In rev-vdW-DF2 its top was over 0.1 eV lower (about 14% of a typical barrier) in 24, and that much higher in 11. Only 10 of the lower ones were converged saddles that lead to the products, and those were at most 0.5 eV lower.", "As a test of the program alone, VASP made r²SCAN+rVV10 single points on the same structures for 1099 steps of smaller fragments without spin. Its barriers differed from our DFT code's by a mean 0.004 eV (0.6% of their mean size), and by at most 0.03."], "outcome": "The top is a saddle that was converged on DFT's forces, with a negative curvature along its mode. DFT relaxations from its two sides gave the structures before and after it. Those could stop at 0.05 eV/Å, so either may be a shelf and no true minimum.", "top_above_the_reactants_eV": {"rev-vdW-DF2": 0.96, "r²SCAN+rVV10": 1.03, "optB88-vdW": 1.01, "RPBE": 1.23, "range": "0.27 eV, 26% of their mean size (0.07 eV without RPBE)"}, "top_above_the_free_molecule_eV": {"rev-vdW-DF2": -0.18, "r²SCAN+rVV10": -0.2, "optB88-vdW": -0.2, "RPBE": 1.05, "range": "1.25 eV, 307% of their mean size (0.02 eV without RPBE)", "signs": "differ, but only by RPBE's"}, "reaction_energy_eV": {"rev-vdW-DF2": -0.67, "r²SCAN+rVV10": -0.71, "optB88-vdW": -0.73, "RPBE": -0.43, "range": "0.30 eV, 47% of their mean size (0.06 eV without RPBE)", "signs": "agree"}, "rates": {"about": "By transition-state theory, at kT/h over the highest in free energy of the top and the two sides, with no tunnelling, diffusion or count of equivalent paths. Where two fragments meet, a constant is per site, and is to be multiplied by both coverages. The adsorbate's atoms vibrate harmonically on a rigid slab, with imaginary modes and those under 50 cm⁻¹ raised to that, which understates the entropy of what is loosely bound.", "°C": [200, 300, 400], "forward": {"rev-vdW-DF2_zero_point_change_to_the_top_eV": -0.2, "rev-vdW-DF2_prefactor_over_the_top_at_300_°C_per_s": "6.2e+11", "log10_rate_constant_per_s": {"rev-vdW-DF2": [3.6, 5.1, 6.1], "r²SCAN+rVV10": [2.9, 4.5, 5.6], "optB88-vdW": [3.1, 4.6, 5.8], "RPBE": [0.8, 2.8, 4.2], "range": [2.8, 2.3, 1.9], "range_without_RPBE": [0.7, 0.6, 0.5]}}, "backward": {"rev-vdW-DF2_zero_point_change_to_the_top_eV": -0.04, "rev-vdW-DF2_prefactor_over_the_top_at_300_°C_per_s": "8.8e+12", "log10_rate_constant_per_s": {"rev-vdW-DF2": [-4.1, -1.1, 1.1], "r²SCAN+rVV10": [-5.2, -2.0, 0.2], "optB88-vdW": [-5.2, -2.0, 0.2], "RPBE": [-4.3, -1.2, 0.9], "range": [1.1, 0.9, 0.9], "range_without_RPBE": [1.1, 0.9, 0.9]}}, "from_the_gas": {"about": "Of an ideal gas that is trapped at every collision, and then either leaves or takes this step, on 15 sites a nm².", "collisions_per_site_and_s_at_10_Pa": [8600.0, 7900.0, 7300.0], "log10_chance_per_collision": {"rev-vdW-DF2": [-2.9, -3.3, -3.5], "r²SCAN+rVV10": [-2.6, -3.1, -3.3], "optB88-vdW": [-2.6, -3.1, -3.4], "RPBE": [-15.9, -14.0, -12.7], "range": [13.3, 10.9, 9.4], "range_without_RPBE": [0.3, 0.2, 0.2]}}}, "in_rev-vdW-DF2": {"apart": {"CH3CH2CH2N(CH3)CH3*": "N to 1 Al", "CH3CHCH2N(CH3)CH3*": "C to 1 Al; N to 1 Al", "H*": "H to 1 Al"}, "along_the_path": {"before": {"eV_against_the_top_on_the_structures_mesh": -0.96, "parting_C5–H6_Å": 1.11, "bonded": "N to 1 Al"}, "top": {"eV_against_the_top_on_the_structures_mesh": 0.0, "parting_C5–H6_Å": 1.47, "bonded": "C to 1 Al; H to 2 Al; N to 1 Al"}, "after": {"eV_against_the_top_on_the_structures_mesh": -1.5, "parting_C5–H6_Å": 3.18, "bonded": "C to 1 Al; H to 1 Al; N to 1 Al"}}, "at_the_top": {"bonds_to_the_slab_Å": {"C5–Al(s)": [2.3], "H6–Al(s)": [1.93, 1.93], "N11–Al(s)": [2.2]}, "own_bonds_Å": {"C1–C5": 1.53, "C5–C8": 1.52, "C8–N11": 1.5, "N11–C12": 1.49, "N11–C16": 1.48}, "bader_charge_e": -0.89, "bader_charges_e": {"C1": 0.03, "C5": -0.35, "C8": 0.28, "N11": -1.1, "C12": 0.28, "C16": 0.27}, "work_function_eV": {"clean": 3.87, "with_it": 3.09}, "largest_move_of_a_slab_atom_Å": 0.31, "wavenumbers_cm-1": "1252i 81 87 91 152 171 179 195 220 255 279 317 356 379 428 485 491 801 863 873 902 937 981 993 1037 1067 1074 1101 1154 1165 1210 1236 1260 1282 1344 1360 1379 1404 1418 1426 1427 1431 1436 1440 1452 2824 2855 2890 2904 2910 2912 2975 2979 2987 2991 3017 3026", "structure_Å": "C1 0.00 0.00 3.33; H2 -0.44 0.00 4.34; H3 -0.03 -1.03 2.94; H4 1.06 0.29 3.41; C5 -0.76 0.95 2.40; H6 0.36 1.07 1.46; H7 -1.80 0.58 2.34; C8 -0.72 2.37 2.93; H9 0.28 2.80 2.71; H10 -0.85 2.37 4.03; N11 -1.73 3.33 2.37; C12 -1.45 4.65 3.01; H13 -2.20 5.38 2.67; H14 -0.46 5.00 2.72; H15 -1.51 4.54 4.11; C16 -3.09 2.93 2.79; H17 -3.15 2.87 3.89; H18 -3.81 3.68 2.42; H19 -3.35 1.95 2.36; Al(s) -0.97 0.60 0.14; Al(s) 1.78 1.40 0.19; Al(s) -1.60 3.52 0.18"}}, "notes": ["No barrier was sought between the gas and its adsorbed state."], "run_times": ["a search for a fragment's poses with the learned potential PET-MAD (109 atoms): 737 s on 16 vCPUs (AMD EPYC).", "a search for a step's saddles with the learned potential PET-MAD (109 atoms): 1,241 s on 16 vCPUs (AMD EPYC).", "rev-vdW-DF2 search for a saddle and its ends in our DFT code, with the learned potential PET-MAD choosing the steps (109 atoms): 826 s on 16 vCPUs (AMD EPYC).", "rev-vdW-DF2 relaxation of a slab in our DFT code (90 atoms): 31 s on 16 vCPUs (AMD EPYC).", "rev-vdW-DF2 single point on a slab in our DFT code, with a search for lower electronic states, 3 runs (90 to 109 atoms): 22 to 587 s each on 16 vCPUs (AMD EPYC, Intel Xeon).", "r²SCAN+rVV10 single point on a slab in our DFT code, with a search for lower electronic states, 2 runs (90 to 109 atoms): 148 to 209 s each on 16 vCPUs (AMD EPYC, Intel Xeon).", "optB88-vdW single point on a slab in our DFT code, with a search for lower electronic states, 2 runs (90 to 109 atoms): 61 to 123 s each on 16 vCPUs (AMD EPYC, Intel Xeon).", "RPBE single point on a slab in our DFT code, with a search for lower electronic states, 2 runs (90 to 109 atoms): 42 to 205 s each on 16 vCPUs (AMD EPYC, Intel Xeon).", "searches for saddles and their ends with a learned potential, and not DFT (109 atoms): 17 s on one shared H100.", "rev-vdW-DF2 force constants of an adsorbate by finite differences in our DFT code, 4 runs (109 atoms): 558 to 993 s each on 16 vCPUs (Intel Xeon)."]}